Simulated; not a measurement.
{"fragment": "SiCl4", "formula": "SiCl4", "covered_by": "CH2CHCH2*, 7 in the cell, or 6.3 a nm²", "face": "CoSi₂(111)", "about": "Part of a network of reactions for the thermal atomic layer deposition of CoSi2 on itself. The slab was cut from the crystal at rev-vdW-DF2's lattice (a = 5.349 Å), and is 10.7 Å thick, with its lowest 50% of atoms held and Si outermost. In rev-vdW-DF2 it had the lowest surface energy of 18 endings of 9 low-index faces that aren't polar, each in its smallest cell, at chemical potentials midway between those of the film's equilibria with its two neighbouring solids. In rev-vdW-DF2's tests of this slab with Cl, CO and an adatom, a finer k-mesh than the energies' moved an energy of adsorption by up to 0.02 eV (1.6%), a wider cell (where the site was the same) by 0.01 eV (1.2%), and more held layers by 0.09 eV (7.5%), where the percentages are of those energies' mean size.", "method": "Plane-wave PAW DFT in our DFT code. rev-vdW-DF2 made the structures and vibrations, from starts that learned potentials proposed, and r²SCAN+rVV10, optB88-vdW and RPBE are single points on those structures. optB88-vdW is close kin to rev-vdW-DF2, so their agreement shows little. RPBE has no dispersion, so it binds large fragments too weakly, to the slab and to each other. A star marks what is adsorbed. Energies are electronic, with no zero-point energy unless they say so. PET-MAD ran with D3 dispersion. The slab is Co36Si72, with its lowest 54 atoms held, in a cell of 1.12 nm² by 32.5 Å, with a dipole correction. Its k-mesh is 2×2 shifted for structures and 3×3 shifted for energies, which are extrapolated from a Gaussian smearing of 0.2 eV. Each energy had a search for lower electronic states. rev-vdW-DF2's also tested for a magnet, and the other methods have spin only where it found one. In a bond or a structure the slab's atoms are marked (s) and the layer's (l), and z is from the slab's highest atom under the layer alone. Atoms count as bonded within 1.22 times the sum of their covalent radii plus 0.1 Å, and hollows of different stacking aren't told apart. Wavenumbers are with the slab held still, so by the reduced mass the stretch of a bond to one of its atoms is too low, by up to about half where that atom is much the lighter. The layer is held still too, so the stretch of a heavy atom's bond to one of its light atoms can be several times too low. The layer's copies are spectators, and whatever the equation names is added to them. Every structure has that same count, which stay whole on the slab but are arranged anew, and its energy is taken against the layer alone, as its own search arranged it, which needn't be the lowest way. What is added can squeeze the spectators into the rest of a small cell, which can cost more than on a wide face at this coverage. Only a metal atom that is added, bare or in a complex, may bond to spectators, and not if one of its ligands is their like. Any other bond to one counts as another species, and so as another step. Whether such a layer would form, or last at a process's temperature, isn't tested here.", "the_layer_alone_in_rev-vdW-DF2": {"copies_by_their_bonds": {"C to 1 Si": 5, "C to 1 Co; C to 1 Si (×2)": 2}, "it_rebuilds_the_face": "It moves atoms of the slab by up to about 0.9 Å."}, "known_errors": ["Against 9 binding energies of H, O and small molecules on Ru, Rh and Ir, derived from measurements, the mean absolute error was 0.33 eV (29% of the mean size) in rev-vdW-DF2, 0.49 (43%) in r²SCAN+rVV10, 0.33 (29%) in optB88-vdW and 0.29 (25%) in RPBE. In rev-vdW-DF2, all of them were too strong. RPBE's error is mostly that of NH₃ and two alkanes, which it binds too weakly or not at all. In rev-vdW-DF2, 7 differences between them of over 0.2 eV (0.61 on average) were 25% off, and 100% had the right sign. So rev-vdW-DF2 missed our pass mark (0.2 eV and 25%, with differences under 50% off and 85% right in sign). Trends between faces are barely tested. No measured case had a halogen, a precursor or a large ligand, or was on Mo or a compound.", "That check is of clean faces. Among spectators only two values were checked, water's binding among O on Ru and CO's barrier to burning among O on Rh (with 0.44 of a layer, against the measured 0.5), and the mean absolute error was 0.18 eV (20% of the mean size) in rev-vdW-DF2, 0.33 (37%) in r²SCAN+rVV10, 0.18 (21%) in optB88-vdW and 0.27 (30%) in RPBE. These are too few for a pass.", "A lower arrangement may exist. A fragment that is no step's reactant has seldom had such a start.", "Of 161 random states and tops on covered faces, a search twice as long from another seed found one lower by over 0.1 eV for 29 (18%), by 1.12 eV at most, and only a higher one for 25. It found one for 1 of the 2 that had none.", "In 14 random cases with no spin in the narrower cells, VASP's r²SCAN+rVV10 gave the saddles' heights over their two ends within 0.008 eV of this program's on average (1.0% of their mean size), and 0.04 eV at worst."], "search": "The learned potential PET-MAD relaxed 112 starts, and then 64 changes to the lowest. The starts brought the free molecule down onto the layer or into a hole in it, or took its poses from the clean face, so a lower form may lie behind a barrier. Some were set aside, as two spectators came within bonding distance (16 starts); a spectator broke up (6 starts); a spectator rose out of contact with the slab (3 starts); one of the slab's atoms left its site (1 start); it bonded to a spectator (1 start). Another learned potential relaxed the lowest again. DFT relaxed 6 of the proposed structures.", "reaction": "SiCl4(g) → SiCl4*", "its_energy_eV": {"covered": {"rev-vdW-DF2": -0.43, "r²SCAN+rVV10": -0.45, "optB88-vdW": -0.62, "RPBE": 0.29, "range": "0.91 eV, 203% of their mean size (0.19 eV without RPBE)", "signs": "differ, but only by RPBE's"}, "clean": {"rev-vdW-DF2": -0.4, "r²SCAN+rVV10": -0.42, "optB88-vdW": -0.51, "RPBE": 0.22}}, "rise_from_the_clean_face_eV": {"rev-vdW-DF2": -0.03, "r²SCAN+rVV10": -0.03, "optB88-vdW": -0.11, "RPBE": 0.06, "range": "0.17 eV, of values near zero (0.08 eV without RPBE)", "signs": "differ, but only by RPBE's"}, "in_rev-vdW-DF2": {"bonded": "it lies clear of the slab", "bonded_on_the_clean_face": "no bond to the slab", "bonds_to_the_slab_Å": "none, and the nearest contact is 5.18 Å", "own_bonds_Å": {"Cl1–Si2": 2.04, "Si2–Cl3": 2.04, "Si2–Cl4": 2.04, "Si2–Cl5": 2.03}, "bader_charge_e": -0.0, "bader_charges_e": {"Cl1": -0.71, "Si2": 2.87, "Cl3": -0.72, "Cl4": -0.72, "Cl5": -0.72}, "work_function_eV": {"the_layer_alone": 4.17, "with_it": 4.17}, "wavenumbers_cm-1": "9 17 31 35 43 50 140 144 207 208 209 395 583 588 589", "to_the_nearest_spectators_Å": ["Cl3–H(l) 2.90", "Cl1–H(l) 2.99", "Cl3–H(l) 2.99"], "structure_Å": "Cl1 0.00 0.00 5.17; Si2 1.01 -1.49 6.13; Cl3 1.51 -2.96 4.80; Cl4 -0.18 -2.28 7.58; Cl5 2.70 -0.72 6.96; H(l) 0.65 -1.37 2.53; H(l) 1.87 2.33 5.02; H(l) 2.74 -3.74 2.19"}, "doubts": ["Some of these results are doubtful; see the notes after them."], "notes_on_the_results": {"doubts": ["SiCl4*, with the layer, moves an atom of the slab by about 0.93 Å, so it doesn't simply lie on the face as that was cut."]}, "run_times": ["a search for a fragment's layers with the learned potential PET-MAD (196 atoms): 9,457 s on 16 vCPUs (AMD EPYC).", "anneals by molecular dynamics, and relaxations with a learned potential, and not DFT (164 atoms): 122 s on one shared H100.", "relaxations with a learned potential, and not DFT, 2 runs (164 to 169 atoms): 2 s each on one shared H100.", "rev-vdW-DF2 relaxation of a slab in our DFT code, 11 runs (164 to 169 atoms): 160 to 1,015 s each on 16 vCPUs (AMD EPYC, Intel Xeon).", "rev-vdW-DF2 single point on a slab in our DFT code, with a search for lower electronic states, 4 runs (164 to 169 atoms): 71 to 555 s each on 16 vCPUs (AMD EPYC, Intel Xeon).", "a search for a fragment's poses with the learned potential PET-MAD (113 atoms): 626 s on 16 vCPUs (AMD EPYC).", "a search for a fragment's poses among spectators with the learned potential PET-MAD (169 atoms): 1,805 s on 16 vCPUs (AMD EPYC).", "r²SCAN+rVV10 single point on a slab in our DFT code, with a search for lower electronic states, 2 runs (164 to 169 atoms): 331 to 372 s each on 16 vCPUs (AMD EPYC, Intel Xeon).", "optB88-vdW single point on a slab in our DFT code, with a search for lower electronic states, 2 runs (164 to 169 atoms): 139 to 181 s each on 16 vCPUs (AMD EPYC).", "RPBE single point on a slab in our DFT code, with a search for lower electronic states, 2 runs (164 to 169 atoms): 258 to 313 s each on 16 vCPUs (Intel Xeon).", "rev-vdW-DF2 force constants of an adsorbate by finite differences in our DFT code (169 atoms): 948 s on 16 vCPUs (Intel Xeon)."]}